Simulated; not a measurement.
{"formula": "GdIr3B2", "space_group": "P6/mmm", "property": "electric field gradients and quadrupole couplings", "method": {"name": "r²SCAN", "program": "dft", "known_error": "These runs use the DFT code's usual PAW data, as the ground state did."}, "notes": ["The gradients are for atoms at rest. Vzz is the tensor's principal value of largest size. A coupling is the size of eQVzz/h, for the isotope's tabulated quadrupole moment Q (Stone, IAEA, INDC(NDS)-0833, 2021).", "Spin–orbit coupling is left out, which can move the gradients at and beside Gd and Ir. In our tests it moved some heavy elements' by next to nothing, and Bi's in Bi₂Se₃ by over half.", "The gradient at Gd is less sure than the known error says: in our tests on three metals, Gd's was 0.4 to 1.6 times the measured one.", "The gradients are those of the magnetic state, whose order, uneven filling of the orbitals or slight distortion can give a site a gradient or an asymmetry that the structure's symmetry forbids. Where it makes a site's atoms differ, the largest is given. An NQR line leaves out the hyperfine field of that order, which would split it.", "The remaining notes are on the crystal's structure and ground state.", "r²SCAN can choose the wrong magnetic order in a metal."], "caution": "Some of these results are doubtful; see the notes after them.", "structure": {"cell": {"a": 5.612, "c": 2.945}, "sites": [["Gd", "1a", 0, 0, 0], ["Ir", "3g", 0.5, 0, 0.5], ["B", "2c", "1/3", "2/3", 0]], "relaxed_in": "r²SCAN", "starting_structure": "a calculated one from the Materials Project"}, "values": {"sites": {"Gd": {"Vzz_1e21_V_per_m2": 20.6, "asymmetry": 0.0, "isotope": "155Gd", "quadrupole_coupling_size_MHz": 632, "highest_NQR_line_MHz": 316}, "Ir": {"Vzz_1e21_V_per_m2": 5.76, "asymmetry": 0.23, "Vzz_axis": "along c", "isotope": "191Ir", "quadrupole_coupling_size_MHz": 114, "highest_NQR_line_MHz": 57.3}, "B": {"Vzz_1e21_V_per_m2": 0.12, "asymmetry": 0.0, "isotope": "11B", "quadrupole_coupling_size_MHz": 0.118, "highest_NQR_line_MHz": 0.059}}}, "ground_state": {"method": "r²SCAN", "program": "dft", "energy_above_hull_meV_per_atom": 10, "magnetic_order": "ferromagnetic", "kind_of_order_is_decided_in_this_method": false}, "notes_on_the_results": {"notes": ["By Löwdin's projections in the DFT code, Ir's d orbitals hold 7.84 electrons, and dxy + dx²−y² − (dxz + dyz)/2 − dz² is +0.13, with z along the axis of Vzz. These counts move charge from anions to cations, so they compare only between sites with like neighbours, and to about 0.03 electron. A positive imbalance makes Vzz more positive, but uneven p orbitals, which aren't counted, often outweigh it.", "The gradient at Ir is less sure than the known error says.", "At Gd and B, a coarser mesh of k-points may change the gradient by up to a quarter, or by 0.04 × 10²¹ V/m² where it is small.", "The remaining notes are on the crystal's structure and ground state.", "The magnetic order is undecided, since the lowest states are too close to rank with confidence."]}, "run_times": {"this_property": ["r²SCAN single point with electric field gradients (6 atoms, 6,300 k-points, spin-polarised): 1.7 min on 4 vCPUs (Intel Xeon).", "r²SCAN single point with electric field gradients on a coarser k-mesh as a check (6 atoms, 3,168 k-points, spin-polarised): 55 s on 4 vCPUs (Intel Xeon).", "r²SCAN single point (6 atoms, 1,377 k-points, spin-polarised): 53 s on 4 vCPUs (AMD EPYC).", "Together these used 14 vCPU-minutes."]}}